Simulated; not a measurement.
{"formula": "RbTa2Se4", "space_group": "C2/m", "property": "orbital make-up of the electronic states", "method": {"name": "r²SCAN+rVV10, with Löwdin's projections of the states", "program": "our DFT code", "known_error": "In our tests on 61 crystals, our DFT code and VASP agreed within 0.05 eV on a centre and 1 point on a share nine times in ten, but another choice of orbitals often changes a share by 10 to 60% of itself, and typically moves a centre by 0.1 eV, or by 0.3 for an early metal's d and 0.7 for a metal's p."}, "notes": ["Our DFT code projects the states on free atoms' orbitals, made orthogonal by Löwdin's method, and our own script averages over energy, so counts and shares are approximate.", "A shell's centre is the mean energy of the middle 80% of its filled states, over all its element's atoms, and its marks are the means around their 10% and 90% points. Its count includes its share of the bonds, so a formally empty shell has one too.", "Energies are from the Fermi level, and states are counted down to −17 eV. A shell may have gaps between its marks, so its centre is a mean and needn't be a level. Weight in a distant band can pull a mark far out, and the centre too.", "Densities of states are of both spins, and are converged to about 5%, except beside narrow peaks and in dips. Those at the Fermi level are averaged over about 0.1 eV, so beside a steep edge they take in its tail.", "The empty d shell of Rb isn't projected on, though those of Ca, Sr and Ba are. So the other atoms' figures take in part of that weight, and can read up to about a fifth higher than they would beside one of those three.", "The rest of the states lies in shells that aren't named, such as most elements' outer s, or in no orbital, as between the atoms. Most metals' empty p shells aren't projected on, so their neighbours' counts and shares take in part of that weight.", "These states are calculated without spin–orbit coupling, which would split Rb 4p, Se 4p and Ta 5d."], "caution": "The crystal's structure or ground state is in some doubt; see the notes after the results.", "values": {"filled_shells": {"Rb 4p": {"electrons_per_atom": 6.0, "centre_eV": -12.01, "lower_mark_eV": -12.6, "upper_mark_eV": -11.8}, "Ta 5d": {"electrons_per_atom": 3.9, "centre_eV": null, "lower_mark_eV": null, "upper_mark_eV": -0.4}, "Se 4p": {"electrons_per_atom": 4.6, "centre_eV": -3.41, "lower_mark_eV": -5.4, "upper_mark_eV": -1.4}}, "states_at_the_fermi_level_per_eV_per_atom": 0.26, "mean_states_per_eV_per_atom_in_ranges_from_the_fermi_level": {"−1.5 to 0 eV": 0.41, "−0.3 to 0 eV": 0.34, "0 to 0.3 eV": 0.4, "0 to 1.5 eV": 0.24}, "shares_at_the_fermi_level_percent": {"Ta 5d": 70, "Se 4p": 23, "the rest": 7}, "states_at_the_fermi_level_per_eV_per_atom_of_its_element": {"Ta 5d": 0.63, "Se 4p": 0.11}}, "structure": {"cell": {"a": 16.934, "b": 3.571, "c": 6.181, "beta": 102.66}, "sites": [["Rb", "2a", 0, 0, 0], ["Ta", "4i", 0.253, 0, 0.3026], ["Se", "4i", 0.1401, 0, 0.5263], ["Se", "4i", 0.3319, 0, 0.9669]], "relaxed_in": "r²SCAN+rVV10", "starting_structure": "a calculated one from the Alexandria database"}, "ground_state": {"method": "r²SCAN+rVV10", "program": "our DFT code", "energy_above_hull_meV_per_atom": 73, "magnetic_order": "antiferromagnetic"}, "notes_on_the_results": {"notes": ["Part of Ta 5d lies far down, among the s bands, which pull its lower mark down to −8.5 eV, and can pull its centre too, which comes out at −2.96 eV, so neither is given as a value.", "Within 1.5 eV of the Fermi level the density of states, per eV and atom and averaged over about 0.1 eV, is highest (0.91) at −0.65 eV. It stays above half of that from −0.83 to −0.23 eV. Within 1.5 eV of the Fermi level it is lowest (0.10) at +0.85 eV.", "The remaining notes are on the crystal's structure and ground state.", "The crystal lies 73 meV per atom above another structure of this formula, one from our own calculations in space group P-6m2.", "Only some starts reach its moments, and DFT often gives such a metal moments that the real one lacks, so this one's may not be real.", "In its magnetic order, a distortion strains the crystal by up to 0.2% and shifts atoms by up to 0.03 Å, which is averaged out in the structure that is given."]}, "run_times": {"this_property": ["Our DFT code, r²SCAN+rVV10 single point with density of states (14 atoms, 180 k-points, 968-point k-mesh for the density of states, spin-polarised): 5.2 min on 16 vCPUs (Intel Xeon)."]}}